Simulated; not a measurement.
{"formula": "SrZn(CN2)2", "space_group": "Cmcm", "property": "electric field gradients and quadrupole couplings", "method": {"name": "r²SCAN", "program": "dft", "known_error": "In our tests on 74 crystals, 83 quadrupole couplings of various elements lay typically 10% from the measured ones, and within 25% four times in five, though small ones can be far off."}, "notes": ["The gradients are for atoms at rest. Vzz is the tensor's principal value of largest size. A coupling is the size of eQVzz/h, for the isotope's tabulated quadrupole moment Q (Stone, IAEA, INDC(NDS)-0833, 2021). A site's number counts its element's sites in the structure's order.", "The remaining notes are on the crystal's structure and ground state.", "The gap in r²SCAN is typically 20 to 30% too narrow, by our tests."], "caution": "Some of these results are doubtful; see the notes after them.", "values": {"sites": {"Sr": {"Vzz_1e21_V_per_m2": -6.4, "asymmetry": 0.83, "isotope": "87Sr", "quadrupole_coupling_size_MHz": 47.2, "highest_NQR_line_MHz": 7.41}, "Zn": {"Vzz_1e21_V_per_m2": -2.68, "asymmetry": 0.67, "isotope": "67Zn", "quadrupole_coupling_size_MHz": 7.91, "highest_NQR_line_MHz": 2.21}, "C1": {"Vzz_1e21_V_per_m2": -4.16, "asymmetry": 0.19}, "C2": {"Vzz_1e21_V_per_m2": -4.07, "asymmetry": 0.25}, "N1": {"Vzz_1e21_V_per_m2": -3.58, "asymmetry": 0.6, "Vzz_axis": "along c", "isotope": "14N", "quadrupole_coupling_size_MHz": 1.77, "highest_NQR_line_MHz": 1.59}, "N2": {"Vzz_1e21_V_per_m2": 0.96, "asymmetry": 0.34, "Vzz_axis": "along a", "isotope": "14N", "quadrupole_coupling_size_MHz": 0.476, "highest_NQR_line_MHz": 0.397}, "N3": {"Vzz_1e21_V_per_m2": 2.28, "asymmetry": 0.52, "Vzz_axis": "at 19° to its shortest bond (to C)", "isotope": "14N", "quadrupole_coupling_size_MHz": 1.12, "highest_NQR_line_MHz": 0.989}}}, "structure": {"cell": {"a": 3.601, "b": 19.968, "c": 6.367}, "sites": [["Sr", "4c", 0, 0.3783, 0.25], ["Zn", "4c", 0, 0.1199, 0.25], ["C", "4a", 0, 0, 0], ["C", "4c", 0, 0.7289, 0.25], ["N", "4c", 0, 0.6659, 0.25], ["N", "4c", 0, 0.7889, 0.25], ["N", "8f", 0, 0.0613, 0.506]], "relaxed_in": "r²SCAN", "starting_structure": "a calculated one from the Open Quantum Materials Database"}, "ground_state": {"method": "r²SCAN", "program": "dft", "energy_above_hull_meV_per_atom": 0, "magnetic_order": "none"}, "notes_on_the_results": {"notes": ["By Löwdin's projections, N1's p orbital along the axis of Vzz holds 1.53 electrons, and the two across it 1.43 each on average; N2's p orbital along the axis of Vzz holds 1.33 electrons, and the two across it 1.37 each on average; N3's p orbital along the axis of Vzz holds 1.37 electrons, and the two across it 1.44 each on average. These counts move charge from anions to cations, so they compare only between sites with like neighbours, and to about 0.03 electron. In our tests an imbalance of under 0.2 electron followed the gradient poorly.", "Where the asymmetry is near 1, Vzz's sign and axis say little."]}, "run_times": {"this_property": ["r²SCAN single point with electric field gradients (16 atoms, 200 k-points): 11 s on 4 vCPUs (AMD EPYC).", "r²SCAN single point (16 atoms, 200 k-points): 18 s on 4 vCPUs (AMD EPYC).", "Together these used 1.9 vCPU-minutes."]}}